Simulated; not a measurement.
{"formula": "K2SrThSe4", "space_group": "P2/m", "property": "band gap", "method": {"name": "HSE06, without phonons or spin–orbit coupling, but for the values that name the coupling", "program": "dft", "known_error": "In our tests on 150 semiconductors to which it gave 1 to 4 eV, HSE06 missed the measured gap by 0.3 eV on average, and was up to about 1 eV too narrow in ionic ones."}, "notes": ["The change that spin–orbit coupling makes to the gap is from HSE06 made self-consistent with it.", "In our tests on 16 gaps under 4 eV, HSE06 with the coupling was 0.2 eV narrower than measured on average, and it can be 1 eV narrower in an ionic crystal."], "values": {"band_gap_eV": 2.75, "gap_type": "direct", "valence_top_at": "Γ", "conduction_bottom_at": "Γ", "least_direct_gap_eV": 2.75, "band_gap_with_spin_orbit_eV": 2.67, "least_direct_gap_with_spin_orbit_eV": 2.67}, "structure": {"cell": {"a": 7.622, "b": 4.398, "c": 7.946, "beta": 108.4}, "sites": [["K", "1a", 0, 0, 0], ["K", "1e", 0.5, 0.5, 0], ["Sr", "1f", 0, 0.5, 0.5], ["Th", "1g", 0.5, 0, 0.5], ["Se", "2m", 0.2583, 0, 0.7158], ["Se", "2n", 0.2768, 0.5, 0.2862]], "relaxed_in": "r²SCAN+rVV10", "starting_structure": "a calculated one from the Alexandria database"}, "ground_state": {"method": "r²SCAN+rVV10", "program": "dft", "energy_above_hull_meV_per_atom": 10, "band_gap_eV": 2.35, "band_gap_with_spin_orbit_eV": 2.28, "magnetic_order": "none"}, "run_times": {"this_property": ["HSE06 single point with band energies (8 atoms, 48 k-points, bands at 6 k-points): 33 s on 16 vCPUs (Intel Xeon).", "HSE06 single point (8 atoms, 18 k-points): 17 s on 16 vCPUs (Intel Xeon).", "HSE06+SOC single point (8 atoms, 18 k-points): 73 s on 16 vCPUs (Intel Xeon).", "Together these used 33 vCPU-minutes."]}}